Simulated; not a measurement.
{"formula": "Hg2BeTe3", "space_group": "Cmc2_1", "property": "point defect", "of": {"defect": "interstitial Hg"}, "method": {"name": "r²SCAN+rVV10 supercell at one k-point, searched from several starting structures in PBEsol, corrected for its size, and set against HSE06's band edges", "program": "VASP 6.6.1, with our DFT code for the band edges and the permittivity, and pydefect 0.10.1 for the correction", "known_error": "This sort of defect wasn't checked systematically, but donors' levels deeper than 0.1 eV were 0.4 eV from measured ones on average, and anion vacancies' 0.6 eV; formation energies were 0.5 eV off for Schottky and Frenkel pairs, nearly all in halides, and a like calculation of neutral oxygen vacancies was 0.8 eV off."}, "notes": ["Charges from +2 to −2 were calculated, in a supercell of 48 atoms whose images lie 10.5 Å apart. There, at one mean-value k-point, away from Γ, VASP relaxed 13 defect structures with PBEsol, and then, with r²SCAN+rVV10, the best at each charge that the defect held. A relaxation stops, often at its first step in the second functional, once it is predicted to gain under 4 meV more in the first or 8 meV in the second, and that gain is counted. One that runs out of steps may have up to 50 meV left. The size correction (after Kumagai and Oba) uses a static permittivity of 15.8 to 15.9 by axis.", "The remaining notes are on the crystal's structure and ground state.", "Without spin–orbit coupling, a narrow gap in r²SCAN+rVV10 of a compound of Sb, Te, Hg or Tl can be too wide as well as too narrow.", "With spin–orbit coupling a gap in r²SCAN+rVV10 is usually too narrow, so it needn't be nearer the real one than the gap without."], "caution": "Some of these results are doubtful; see the notes after them.", "structure": {"cell": {"a": 13.102, "b": 7.596, "c": 7.195}, "sites": [["Hg", "8b", 0.1584, 0.1696, 0], ["Be", "4a", 0, 0.3459, 0.494], ["Te", "4a", 0, 0.3686, 0.8377], ["Te", "8b", 0.1506, 0.1866, 0.391]], "relaxed_in": "r²SCAN+rVV10", "starting_structure": "a calculated one from the Open Quantum Materials Database"}, "values": {"host_band_gap_eV": 1.22, "stable_charges": null, "transition_levels": [{"charges": "+2/0", "above_valence_band_eV": null, "below_conduction_band_eV": null}], "formation_energy_with_fermi_level_at_valence_band_top_eV": {"+2": 0.85, "0": 1.56, "-1": 3.33, "-2": 4.43}, "formation_energy_with_fermi_level_in_mid_gap_eV": 1.56, "growth_for_these_energies": {"favours_the_defect": "most", "chemical_potentials_from_elements_at_0_K_eV": {"Hg": 0.0}, "in_equilibrium_with": ["the phases into which the crystal would decompose, in its place", "elemental Hg"]}, "opposite_growth": {"chemical_potentials_from_elements_at_0_K_eV": {"Hg": -0.32}, "in_equilibrium_with": ["the phases into which the crystal would decompose, in its place", "elemental Te", "solid HgTe from the Materials Project"], "adds_to_formation_energy_eV": 0.32}}, "ground_state": {"method": "r²SCAN+rVV10", "program": "our DFT code", "energy_above_hull_meV_per_atom": 13, "magnetic_order": "none"}, "notes_on_the_results": {"notes": ["Aligned by the mean electrostatic potential, HSE06's valence-band top lies 0.22 eV below r²SCAN+rVV10's, and its conduction-band bottom 0.19 eV above r²SCAN+rVV10's, whose gap is 0.81 eV with the supercell's settings. These values leave out spin–orbit coupling, which narrows the ground state's gap by 0.25 eV. Unless it is said below, a deep level stays put while those edges move, so its depth changes by that edge's shift.", "No negative state was found to be stable in the gap (though the crossing (0/−2) lies only 0.22 eV inside the conduction band).", "At a charge of +2, it has 3 Te at 2.80 Å, 1 Be at 2.92 Å and 2 Hg at 2.96 to 3.00 Å. At a charge of 0, it has 1 Be at 2.72 Å, 4 Te at 3.00 to 3.20 Å and 4 Hg at 3.04 to 3.50 Å.", "At a charge of −2 it or the atoms near it can rearrange, but the best such structure that was found seems to miss being stable by 0.43 eV (which isn't settled) where it comes nearest: it has 1 Be at 2.80 Å, 3 Hg at 2.84 to 3.45 Å and 3 Te at 3.06 to 3.36 Å, and one Hg atom has moved 1.6 Å off its site.", "These energies put the crystal 13 meV per atom above its competing phases of other formulas, which is within the functional's error, so it is taken as level with them, which narrows the chemical potentials' range or fixes them.", "The following capture's numbers are only for information, and aren't settled, since the energy of one of its two charges isn't. At a charge of +2 the defect can capture an electron from the conduction-band bottom, which frees 0.72 eV. The atoms then rearrange, by 26.6 amu^½ Å in mass-weighted distance, and give 0.69 eV to phonons, so the emission peaks at 0.03 eV. Of that relaxation, 0.05 eV is the correction for the cell's size, mostly for the ions' polarisation beyond it. The motion and its forces are only those within the cell. An atom moves by 1.5 Å or more, so that distance is too long if a like site lies nearer. By the forces that set off that motion, the phonons' mean energy is 10 meV, and so the Huang–Rhys factor is 69. That makes the band 0.20 eV wide at half its height in the cold, and 0.45 eV at 300 K. The two states' parabolas cross 0.00 eV up, which is the classical barrier to capture without light. Any error in HSE06's gap passes into these energies. This capture is at the level (+2/+1), 0.50 eV above the valence-band top and 0.72 eV below the conduction-band bottom. That isn't among the levels above, since the state at a charge of +1 seems to miss being stable by 0.14 eV (which isn't settled) where it comes nearest. In that state, with one unpaired electron and 33% of the atoms' spin on one Hg, it has 2 Be at 2.84 to 3.56 Å, 4 Hg at 2.98 to 3.56 Å and 6 Te at 3.00 to 3.46 Å. One pair of parabolas doesn't describe so long a move, so the phonons' energy, the Huang–Rhys factor and the barrier can't be trusted. By these energies so much of what the capture frees goes to phonons that it would hardly give light, so its peak and width are only for information. In our tests in GaN, this method's emission peaks were 0.15 to 0.9 eV too low.", "Not every starting structure settled in the search for a distortion that traps an electron at a charge of +2, so a lower state at a charge of +1 may have been missed. At a charge of −2, besides the usual starting structures, one of the structures began with this Hg in the void that it takes at a charge of 0, and one in another void that was used for the positive charges. In PBEsol and r²SCAN+rVV10 together, no such starting structure gave a clearly lower state that holds its charge. At −2, r²SCAN+rVV10 relaxed more than one structure, and the first was kept unless another lay over 0.05 eV lower, both with and without the size correction.", "This method gives each carrier all of its band edge's move from r²SCAN to HSE06, or none of it, though a carrier may really take a part. Carriers in a wide orbital are given all of it, which raises the calculated state by 0.2 eV at a charge of +1 and 0.2 eV at −1, and may be too much. So the energy at a charge of +1 turns on that, and isn't settled. That leaves the list of stable charges and the level (+2/0) unsettled.", "These further numbers aren't settled. At a charge of +1 the search for a trapped electron found one that is bound by 0.56 eV, but its atoms hadn't come to rest. The distortion that traps the electron costs 0.26 eV, so that its light would peak at 0.40 eV.", "These numbers aren't settled, and are only for information. The charges that came out stable are +2 and 0. With the Fermi level at the valence-band top, the formation energy came out at 1.35 eV at a charge of +1. Counted from the valence-band top, the runs put the level (+2/0) at 0.35 eV.", "At a charge of −1, where it isn't stable, the last carriers may be the band's own, which only so small a cell holds near the defect. Each charge's spin was chosen at a k-point that splits degenerate levels, and in PBEsol unless another came close there, so a higher one may be the true one. Only its likeliest places were calculated, so a lower one may have been missed. Only the nearest neighbours are listed, so longer bonds may be left out."]}, "run_times": {"this_property": ["Our DFT code, r²SCAN single point, 2 runs (12 atoms): 13 s (36 k-points) and 36 s (120 k-points) on 4 vCPUs (AMD EPYC).", "Our DFT code, r²SCAN single point with band energies (12 atoms, 72 k-points, bands at 76 k-points): 22 s on 16 vCPUs (Intel Xeon).", "Our DFT code, r²SCAN single point with band energies, 2 runs (12 atoms, bands at 4 k-points): 16 s (64 k-points) and 22 s (72 k-points) on 4 vCPUs.", "Our DFT code, HSE06 single point with band energies (12 atoms, 48 k-points, bands at 1 k-point): 4.3 min on 16 vCPUs (AMD EPYC).", "Our DFT code, r²SCAN DFPT Γ-point phonons, permittivity and Born charges with their ground state (12 atoms, 72 k-points, further k-points of its own for the field's response): 1.9 min on 16 vCPUs (AMD EPYC).", "pydefect, finite-size charge corrections, 22 runs: 2 to 4 s each on 4 vCPUs, summing to 62 s.", "Its runs, timed or not, include those on the perfect crystal, and any on an element, but not those behind its hull of competing phases."]}}